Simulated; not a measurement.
{"formula": "C12H16Cl2N4O5", "space_group": "P-1", "property": "orbital make-up of the electronic states", "method": {"name": "r²SCAN+rVV10, with Löwdin's projections of the states", "program": "our DFT code", "known_error": "In our tests on 61 crystals, our DFT code and VASP agreed within 0.05 eV on a centre and 1 point on a share nine times in ten, but another choice of orbitals often changes a share by 10 to 60% of itself, and typically moves a centre by 0.1 eV, or by 0.3 for an early metal's d and 0.7 for a metal's p."}, "notes": ["Our DFT code projects the states on free atoms' orbitals, made orthogonal by Löwdin's method, and our own script averages over energy, so counts and shares are approximate.", "A shell's centre is the mean energy of the middle 80% of its filled states, over all its element's atoms, and its marks are the means around their 10% and 90% points. Its count includes its share of the bonds, so a formally empty shell has one too.", "Energies are from the valence-band top, and states are counted down to −12 eV. A shell may have gaps between its marks, so its centre is a mean and needn't be a level. Weight in a distant band can pull a mark far out, and the centre too.", "The shares of the highest filled and the lowest empty state are means over any states that are degenerate with them. Those within 0.3 eV can differ, since a flatter band nearby can outweigh that state.", "The rest of the states lies in shells that aren't named, such as most elements' outer s, or in no orbital, as between the atoms.", "The remaining notes are on the crystal's structure and ground state.", "In a crystal of molecules, the gap in r²SCAN+rVV10 was typically 35 to 45% narrower than by G₀W₀ in our tests."], "caution": "Some of these results are doubtful; see the notes after them.", "values": {"filled_shells": {"C 2p": {"electrons_per_atom": 2.5, "centre_eV": -5.39, "lower_mark_eV": -9.5, "upper_mark_eV": -1.6}, "H 1s": {"electrons_per_atom": 0.5, "centre_eV": -6.81, "lower_mark_eV": -10.2, "upper_mark_eV": -3.9}, "O 2p": {"electrons_per_atom": 4.7, "centre_eV": -4.04, "lower_mark_eV": -8.1, "upper_mark_eV": -1.1}, "N 2p": {"electrons_per_atom": 3.7, "centre_eV": -5.93, "lower_mark_eV": -9.9, "upper_mark_eV": -0.9}, "Cl 3p": {"electrons_per_atom": 5.7, "centre_eV": -0.96, "lower_mark_eV": -1.7, "upper_mark_eV": -0.5}}, "shares_within_0.3_eV_of_the_valence_band_top_percent": {"C 2p": 47, "N 2p": 34, "Cl 3p": 13, "O 2p": 5, "the rest": 1}, "shares_within_0.3_eV_of_the_conduction_band_bottom_percent": {"C 2p": 75, "O 2p": 11, "N 2p": 10, "Cl 3p": 1, "the rest": 4}, "shares_of_the_highest_filled_state_percent": {"C 2p": 50, "N 2p": 35, "Cl 3p": 8, "O 2p": 6, "the rest": 1}, "shares_of_the_lowest_empty_state_percent": {"C 2p": 73, "O 2p": 12, "N 2p": 10, "the rest": 4}}, "structure": {"cell": {"a": 7.744, "b": 9.028, "c": 10.946, "alpha": 80.75, "beta": 80.99, "gamma": 83.11}, "sites": [["C", "2i", 0.0215, 0.2498, 0.3028], ["C", "2i", 0.0211, 0.713, 0.8182], ["C", "2i", 0.0703, 0.6702, 0.6074], ["C", "2i", 0.1499, 0.5985, 0.8487], ["C", "2i", 0.1575, 0.1085, 0.7258], ["C", "2i", 0.1866, 0.0702, 0.8499], ["C", "2i", 0.1923, 0.5604, 0.9775], ["C", "2i", 0.241, 0.5168, 0.7531], ["C", "2i", 0.2479, 0.0226, 0.6399], ["C", "2i", 0.3061, 0.951, 0.8864], ["C", "2i", 0.3369, 0.9091, 0.0176], ["C", "2i", 0.4023, 0.8672, 0.7939], ["H", "2i", 0.0485, 0.2254, 0.109], ["H", "2i", 0.0491, 0.6892, 0.5106], ["H", "2i", 0.0661, 0.203, 0.697], ["H", "2i", 0.1224, 0.1604, 0.3261], ["H", "2i", 0.1145, 0.135, 0.9199], ["H", "2i", 0.1449, 0.6241, 0.1408], ["H", "2i", 0.2243, 0.6929, 0.2999], ["H", "2i", 0.2313, 0.5181, 0.3228], ["H", "2i", 0.2338, 0.0398, 0.5417], ["H", "2i", 0.2631, 0.9523, 0.1835], ["H", "2i", 0.2619, 0.5004, 0.5665], ["H", "2i", 0.3988, 0.3671, 0.8548], ["H", "2i", 0.4243, 0.3503, 0.6959], ["H", "2i", 0.4171, 0.3013, 0.2565], ["H", "2i", 0.4312, 0.8443, 0.6084], ["H", "2i", 0.4479, 0.279, 0.0966], ["O", "2i", 0.109, 0.6537, 0.0537], ["O", "2i", 0.168, 0.608, 0.2817], ["O", "2i", 0.2331, 0.9889, 0.0965], ["O", "2i", 0.2935, 0.452, 0.0107], ["O", "2i", 0.4486, 0.8093, 0.0508], ["N", "2i", 0.1969, 0.5605, 0.6363], ["N", "2i", 0.3649, 0.4036, 0.7685], ["N", "2i", 0.3636, 0.906, 0.675], ["N", "2i", 0.4773, 0.2466, 0.1845], ["Cl", "2i", 0.3072, 0.8786, 0.3575], ["Cl", "2i", 0.3642, 0.3481, 0.4496]], "relaxed_in": "r²SCAN+rVV10", "starting_structure": "a measured one from the Crystallography Open Database"}, "ground_state": {"method": "r²SCAN+rVV10", "program": "our DFT code", "energy_above_hull_meV_per_atom": 156, "magnetic_order": "none"}, "notes_on_the_results": {"notes": ["What a shell has below the lowest energy that is counted, as in the 2s bands of N, O and F, is left out, so its count can be short. That limit may run through a band here, so the marks and centres of H 1s may depend on it."]}, "run_times": {"this_property": ["Our DFT code, r²SCAN+rVV10 single point with density of states (78 atoms, 36 k-points, 336-point k-mesh for the density of states): 3.0 min on 16 vCPUs (AMD EPYC)."]}}